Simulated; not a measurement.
{"formula": "Sr0.5Ba1.5Ti6O13", "space_group": "C2/m", "property": "random alloy", "of": {"alloy": "(Sr1-xBax)2Ti6O13", "x": 0.75}, "method": {"name": "r²SCAN+U (U = 1.4 eV on Ti) on a special quasirandom cell of 126 atoms, at 0 K and without the entropy of mixing; the gap is HSE06's without spin–orbit coupling, from that cell's highest filled level to its lowest empty one", "program": "The DFT code, and icet 4.0 for the arrangement", "known_error": "We have no test on such magnets, and in our tests on 44 magnetic insulators of 3d metals HSE06 missed the measured gap by 0.7 eV on average."}, "notes": ["The gap is that of one small arrangement, whose outermost levels may lie on a few atoms, so it can differ in a larger cell.", "In our tests two codes' mixing energies differed by up to 1.3 meV per atom, which here would be 0.07 eV in the interaction parameter.", "HSE06 can hold up the moments of an open d shell, and open a false gap in a compound that is really a metal, or make a real gap far too wide.", "r²SCAN+U can choose the wrong magnetic order for an end member, or give one to a crystal that really has none.", "The cell holds only 3 Sr atoms, so it is a rough stand-in for a random alloy.", "The formation energy is relative to bcc Ba, fcc Sr (ferromagnetic in r²SCAN, unlike the real metal; the moments lower that metal by about 8 meV per Sr atom), Ti's fitted energy and O₂'s fitted energy."], "caution": "Some of these results are doubtful; see the notes after them.", "structure": {"cell": {"a": 15.088, "b": 3.94, "c": 9.092, "beta": 98.39}, "sites": [[{"Sr": 0.25, "Ba": 0.75}, "4i", 0.4496, 0, 0.2236], ["Ti", "4i", 0.1207, 0, 0.0988], ["Ti", "4i", 0.1677, 0, 0.4435], ["Ti", "4i", 0.2465, 0, 0.7777], ["O", "2a", 0, 0, 0], ["O", "4i", 0.0694, 0, 0.3007], ["O", "4i", 0.1287, 0, 0.6201], ["O", "4i", 0.1686, 0, 0.9188], ["O", "4i", 0.2359, 0, 0.2469], ["O", "4i", 0.2998, 0, 0.5698], ["O", "4i", 0.3755, 0, 0.889]], "relaxed_in": "r²SCAN+U", "starting_structure": "one between the relaxed Sr2Ti6O13 and Ba2Ti6O13, both begun in the structure of Sr2Ti6O13, which is a measured one from the Crystallography Open Database"}, "values": {"band_gap_eV": 1.38, "mixing_energy_meV_per_atom": 0.7, "interaction_parameter_eV_per_shared_site": 0.037, "formation_energy_eV_per_atom": -3.341, "net_spin_moment_μB_per_atom": 0.0, "mean_sizes_of_spin_moments_in_atomic_spheres_μB": {"Ti": 0.17}, "density_g_per_cm3": 4.63, "volume_Å3_per_atom": 12.73, "volume_above_vegards_law_percent": 0.0}, "ground_state": {"method": "r²SCAN+U", "program": "dft", "energy_above_hull_meV_per_atom": 5}, "notes_on_the_results": {"notes": ["Among measured and predicted phases the hull is of Ba4Ti12O27 (C2/m), Ba2Ti13O22 (C2/m), SrTiO3 (I4/mcm) and BaTi6O12 (C2/m), and lies 4 meV per atom below the end members in this structure, from which the mixing energy is taken.", "The cell's spins were started in the antiferromagnetic order that was found for Ba2Ti6O13. No other start was tried, so a lower state may exist, and a real alloy's spins may be disordered. The mixing energy is taken from each end member's own lowest state, which for Sr2Ti6O13 is antiferromagnetic.", "A U can give moments to a compound with one d electron that really has none, as it does the metal SrVO₃, and VO₂, whose ions really pair. An end member here has similarly small moments, so the alloy's values may share that doubt.", "The structure is the supercell's average, in Sr2Ti6O13's symmetry, and the atoms lie up to 0.09 Å from its sites. A learned potential took the relaxation's first steps, and DFT finished it."]}, "run_times": {"this_property": ["The learned potential PET-MAD, first guess at the structure, which DFT may not use, 2 runs (21 atoms): 12 to 14 s each on 4 vCPUs (AMD EPYC).", "r²SCAN+U single point, 4 runs (21 atoms, spin-polarised): from 26 s (36 k-points) to 48 s (48 k-points) on 4 vCPUs (Intel Xeon), summing to 2.4 min.", "r²SCAN+U single point, 17 runs: from 7 s (21 atoms, 120 k-points, light settings) to 47 s (42 atoms, 80 k-points, spin-polarised) on 16 vCPUs (AMD EPYC), summing to 7.4 min.", "r²SCAN+U search for the lowest filling of the orbitals, 3 runs (21 atoms, 10 k-points, spin-polarised, light settings): 31 s to 2.4 min each on 4 vCPUs (AMD EPYC), summing to 5.1 min.", "r²SCAN+U relaxation, 3 runs (spin-polarised): from 19 s (21 atoms, 60 k-points, 6 steps) to 1.7 min (42 atoms, 48 k-points, 7 steps) on 16 vCPUs (AMD EPYC), summing to 2.8 min.", "r²SCAN+U single point, 2 runs (21 atoms, 120 k-points, spin-polarised, light settings): 21 to 99 s each on 16 vCPUs (AMD EPYC).", "r²SCAN+U single point with band energies, 2 runs (42 atoms, 80 k-points, spin-polarised): 97 s (bands at 52 k-points) and 2.6 min (bands at 153 k-points) on 16 vCPUs (AMD EPYC).", "r²SCAN+U single point, 2 runs (21 atoms, 36 k-points, spin-polarised): 21 to 23 s each on 4 vCPUs (AMD EPYC).", "r²SCAN+U single point, 22 runs: from 8 s (21 atoms, 108 k-points, light settings) to 6.8 min (126 atoms, 3×3×3 k-mesh, spin-polarised) on 16 vCPUs (AMD EPYC), summing to 18 min.", "r²SCAN+U relaxation, 4 runs: from 25 s (21 atoms, 144 k-points, 10 steps) to 12 min (126 atoms, 18 k-points, spin-polarised, 7 steps) on 16 vCPUs (AMD EPYC), summing to 14 min.", "r²SCAN+U single point with band energies, 5 runs (spin-polarised): from 46 s (42 atoms, 72 k-points, bands at 15 k-points) to 23 min (126 atoms, 3×3×3 k-mesh, bands at 79 k-points) on 16 vCPUs (AMD EPYC), summing to 44 min.", "The learned potential PET-OMat, relaxations of the shaken end members, with the choice of their supercell (126 atoms): 56 s on 4 vCPUs (AMD EPYC).", "icet and the learned potential PET-OMat, search for a special quasirandom structure, and its relaxation to start DFT from (126 atoms): 56 s on 4 vCPUs (AMD EPYC).", "HSE06 single point with band energies (126 atoms, 4 k-points, bands at 3 k-points, spin-polarised): 8.1 min on 32 vCPUs (AMD EPYC).", "Together these used 30 vCPU-hours.", "Its runs, timed or not, include those on its pure end members."]}}